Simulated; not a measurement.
{"formula": "Ba3Y4O9", "space_group": "R32", "property": "large polarons", "method": {"name": "r²SCAN, by Fröhlich's model and Feynman's solution of it, from the band masses, the Born charges and the vibrations at Γ", "program": "dft", "known_error": "In our tests on six simple semiconductors and halides, the electrons' coupling lay within 20% of the value that follows from measurements in five (listed by Devreese, arXiv:cond-mat/0004497) and was half of it in CuCl (whose measured phonon we took from memory), and holes, edges of d or f bands and compounds of Pb, Bi or Po weren't tested."}, "notes": ["Masses are in electron masses, at the polar phonons' energy from each band edge, and α is the Fröhlich coupling. The model leaves out short-range forces, which can trap a carrier whatever its α.", "The remaining notes are on the crystal's structure and ground state.", "The gap in r²SCAN is typically 20 to 30% too narrow, by our tests."], "caution": "Some of these results are doubtful; see the notes after them.", "structure": {"cell": {"a": 6.096, "c": 25.438}, "sites": [["Ba", "3a", 0, 0, 0], ["Ba", "6c", 0, 0, 0.4169], ["Y", "6c", 0, 0, 0.1565], ["Y", "6c", 0, 0, 0.2819], ["O", "9d", 0.4357, 0, 0], ["O", "18f", 0.0138, 0.5694, 0.4437]], "relaxed_in": "r²SCAN", "starting_structure": "a calculated one from the Materials Project"}, "values": {"electron_frohlich_coupling": null, "electron_polaron_binding_meV": null, "electron_polaron_mass_m_e": null, "hole_frohlich_coupling": null, "hole_polaron_binding_meV": null, "hole_polaron_mass_m_e": null, "mean_longitudinal_polar_phonon_meV": null}, "ground_state": {"method": "r²SCAN", "program": "dft", "energy_above_hull_meV_per_atom": 24, "magnetic_order": "none"}, "notes_on_the_results": {"notes": ["A polar vibration is so soft that the coupling depends on small errors in the forces. The lowest polar one lies at 12 cm⁻¹, and its kinetic energy is 81% Ba and 12% O.", "ε∞ is 3.90 and ε₀ is too large to be sure of, and 1/ε∞ − 1/ε₀, as a mean over directions, is 0.237. The longitudinal polar modes that screen most lie between 4 and 75 meV. One mean stands for them only roughly. Of all this, only ε∞ counts as a value.", "Electrons, at Γ: the conductivity mass is 0.66, and α uses ⟨√m⟩² = 0.68. Summed over the polar modes, α is 4.38, and with a mean phonon of 36 meV the length √(ħ/2mω) is 12.6 Å. The polaron is bound by 166 meV, and its mass is 2.1. Another valley, 0.10 eV further from the gap, is left out. None of these numbers for the electrons counts as a value, since they rest on that soft vibration.", "Holes, at Γ: the conductivity mass is 1.4, and α uses ⟨√m⟩² = 1.5. Summed over the polar modes, α is 6.56, and with a mean phonon of 36 meV the length √(ħ/2mω) is 8.3 Å. The polaron is bound by 267 meV, and its mass is 35. With the band's anisotropy, the coupling is taken to add to the polaron's mass as α = 7.71 would in a round band. By direction and band, the masses run from about 0.75 to 2.4 or more, so one mass stands for them only roughly. The polaron's binding and mass are unsure, since so strongly coupled a carrier may well trap itself and hop, which a large polaron's model doesn't describe. None of these numbers for the holes counts as a value, since they rest on that soft vibration.", "The lowest vibration at Γ, at 12 cm⁻¹, is too near zero to tell whether the crystal would distort.", "The remaining notes are on the crystal's structure and ground state.", "The crystal's relaxation began in space group R3 with 16 atoms in the primitive cell, and ended within 0.03 Å of the higher symmetry of space group R32."]}, "run_times": {"this_property": ["r²SCAN DFPT Γ-point phonons, permittivity and Born charges with their ground state (16 atoms, 32 k-points, 144-point k-mesh for the field's response in a reduced basis): 13 min on 16 vCPUs (Intel Xeon).", "r²SCAN single point with band energies (16 atoms, 32 k-points, bands at 77 k-points): 9 s on 16 vCPUs (AMD EPYC).", "r²SCAN single point with band energies, 3 runs (16 atoms, 32 k-points, bands at 22 k-points): 20 to 24 s each on 4 vCPUs (Intel Xeon), summing to 67 s.", "Together these used 3.6 vCPU-hours."]}}